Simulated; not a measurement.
{"subject": "A step of wet etching: the Si–Ge bond of SiH₃–GeH₃, attacked in water by HF₂⁻ with NH₄⁺, with 3 further water molecules", "context": "The cluster is a free molecule that stands for one site of SiGe, with no lattice to hold it. The etchant is met in buffered HF. Clusters and etchants are crossed systematically, so this needn't be a workable etch, and one step's rate isn't a film's etch rate.", "cluster_smiles": "[SiH3:1][GeH3:2]", "etchant_smiles": "[F-:3].F.[NH4+]", "numbered_atoms": "1 is the centre, 2 leaves it, and 3 or an atom like it attacks. Protons on N, O, S and halogens are free to move, so the names are of the starting forms.", "total_charge": 0, "method": {"search": "A learned potential (OrbMol-v2), with a correction for the solvent that we fitted to DFT, searched at random for the complexes, intermediates and saddles, with protons passing directly or by way of the other molecules. It kept only paths on which the named etchant breaks the named bond, though a water may bind the centre too, and which leave the cluster's other bonds whole. So an attack by another of the molecules, on another bond or on a capping group may be faster. Most of that search ran on a quicker network that we taught to copy the potential, which then refined the lowest. All structures are closed shells, so no path by way of radicals, or of the solid's own electrons and holes, was searched.", "structures_and_vibrations": "B3LYP-D4 in PySCF, in a C-PCM continuum of water with SMD's radii (but at least 2 Å for metals), then converged the lowest candidates, followed each saddle downhill to both its ends by relaxations in short steps, and gave the vibrations, by differences of its forces. Its basis is def2-SVP on H to F, and def2-TZVP on heavier atoms without the main groups' f functions, with diffuse functions on N, chalcogens and halogens. Every structure, vibration and energy here is from DFT or beyond. ", "energies": "Final energies are single points by PySCF, in the def2-TZVPD basis with density fitting, in SMD's continuum of water at 25 °C, with SMD18's radii for Br and I and at least 2 Å for each metal. Elements past Kr have def2's scalar-relativistic core potentials, and there is no other relativity, no spin–orbit coupling and no counterpoise correction. The second continuum is C-PCM, with 1.2 times the van der Waals radii (1.32 Å for H, and at least 2.4 Å for metals) and no surface tensions. The values in a vacuum are on the same structures. There most ions with two or more negative charges don't bind their last electrons, which only the basis holds in. CCSD(T) is a composite estimate of its basis limit in a vacuum, with ωB97M-V's solvation energy added: Hartree–Fock in quadruple zeta, MP2's correlation extrapolated from triple and quadruple zeta (both by PySCF), and Psi4's DLPNO-CCSD(T) less its local MP2 in triple zeta, with its normal cut-offs, but for a tight one on pairs and looser ones on triples. The bases are jun-cc-pV(n+d)Z for H, B to F and Al to Cl, cc-pwCVnZ for the d block, and aug-cc-pwCVnZ less its highest diffuse shell for the heavier p block, with core potentials from Cu on. The d block's outer cores and the heavier p block's d shells are correlated, and other cores are frozen. On 14 small reactions of ours, the local approximation was 0.014 eV (0.6% of their mean size) from canonical CCSD(T) on average, and at most 0.04 eV (3%), and bound every complex a little too weakly.", "charges_and_bond_orders": "Charges, Wiberg's bond orders (both in intrinsic atomic orbitals) and frontier levels are ωB97M-V's in SMD. Atoms are numbered by their lines in that point's own structure, and angles are in degrees.", "free_energies": "A free energy adds to each method's energy the zero-point and thermal terms of a rigid rotor and harmonic oscillator, with Grimme's free-rotor entropy for soft modes, at 1 mol/L. Each state is the lowest arrangement that was found for it, with no symmetry number or entropy of conformers, so values are for one bond. Changes of conformer and of hydrogen bonds, the moves of protons away from an intermediate's centre or within the reactants' and products' complexes, and a metal's uptake of water are all taken to be fast.", "barriers_and_rates": "The barrier is the largest rise in free energy along the path, from the separate reactants, their complex, or any intermediate that is reached before that rise's top. B3LYP-D4, with estimated thermal terms, judges which minima off the path are so reached. But where such a minimum seemed deep enough to raise the barrier, and its way in lay within about 30 kJ/mol of that top, ωB97M-V at 25 °C settles it for all methods. Every method's barrier is along the path that is lowest by ωB97M-V, which needn't be its own lowest. Rates are Eyring's, with no tunnelling or recrossing. The continuum is that of pure water at 25 °C at every temperature, which is a rough stand-in for a hot or concentrated bath, and its own entropy is counted in the energy. Bringing molecules together costs a gas's entropy here, so a barrier from the separate reactants probably grows too fast with temperature, by roughly 15 kJ/mol in 100 K, and these rates give no reliable activation energy."}, "known_errors": "These calculations missed their check against measurements, in every method. On 31 measured rates of molecules in water, ωB97M-V's barriers are 13 kJ/mol (17%) off on average, which is over a hundredfold in rate. It orders 49 of 53 clearly different pairs of molecules' rates rightly, but its differences are about as far off as the measured ones are large. Against 19 etch rates of Si, Ge and their compounds, each taken as one site's barrier, it's 27 kJ/mol (30%) off, and orders only 16 of 21 clear pairs rightly, so it doesn't predict selectivities. Its 22 activation energies are 30 kJ/mol (51%) too low on average. No molecule tested an oxidation, fluoride's attack on Si, or any bond of Si or Ge but Si–O, and nothing tested HfO₂, ZrO₂, a low-k film or any III–V compound but AlN. For bonds of Ge, ωB97M-V rightly makes SiGe slower than Si in TMAH, but with a barrier 40 kJ/mol (46%) too high. That of Ge in H₂O₂ is 57 (83%) too high, which wrongly makes it slower than Si there, though it really etches far faster. In our own tests, three new searches in place of the one, with an earlier and less thorough way of following them up, moved 102 barriers by 4 kJ/mol (6%) on average, 13 of them by over 10, and by at most 26. Converging and vibrating the structures again in a triple-zeta basis on every atom moved 21 smaller cases' barriers by 1.2 kJ/mol (1.4%) on average, and by at most 4. The forces leave out the grid's response. Adding it, on a finer grid, moved 34 structures' free energies by 0.3 kJ/mol on average (0.4% of a typical barrier), and by at most 3.", "separate_reactants": {"about": "The zero of every level is the cluster alone at 1 mol/L, and the etchant together with its waters at 1 mol/L, each in the continuum. That leaves out the coming together of HF₂⁻ and NH₄⁺ from a dilute bath, whose free energy is +11 kJ/mol by ωB97M-V at 1 mol/L, from three waters round each.", "cluster": {"centre": "Si1", "centre's_charge": 0.43, "centre's_neighbours": [{"atoms": "Si1–Ge2", "group": "GeH₃, which leaves", "length_ang": 2.39, "bond_order": 1.01, "charge": 0.23}, {"atoms": "Si1–H3", "group": "H", "length_ang": 1.486, "bond_order": 0.96, "charge": -0.13, "angle_from_the_leaving_atom": 110}, {"atoms": "Si1–H4", "group": "H", "length_ang": 1.486, "bond_order": 0.96, "charge": -0.13, "angle_from_the_leaving_atom": 110}, {"atoms": "Si1–H5", "group": "H", "length_ang": 1.486, "bond_order": 0.96, "charge": -0.13, "angle_from_the_leaving_atom": 110}], "highest_filled_eV": -10.049, "lowest_empty_eV": 1.314}, "etchant_with_its_waters": {"molecules": "HF₂⁻ + NH₄⁺ + 3 H₂O", "highest_filled_eV": -11.541}}, "mechanism": "associative: the centre takes a new group, and the bond breaks afterwards", "lowest_path_found": [{"point": "the reactants' complex", "molecules": "GeSiH₆ + HF₂⁻ + NH₄⁺ + 3 H₂O", "free_energy_at_25_C_kJ_per_mol": {"ωB97M-V": 28.3, "PBE0-D3(BJ)": 27.8, "r²SCAN-D4": 28.5, "LC-ωPBE-D3(BJ)": 26.9, "ωB97M-V in C-PCM": 37.8}, "energy_without_thermal_terms_by_ωB97M-V_kJ_per_mol": -20.6, "centre": "Si1", "centre's_charge": 0.42, "centre's_neighbours": [{"atoms": "Si1–Ge2", "group": "GeH₃, which leaves", "length_ang": 2.389, "bond_order": 1.01, "charge": 0.22}, {"atoms": "Si1–H9", "group": "H", "length_ang": 1.486, "bond_order": 0.96, "charge": -0.13, "angle_from_the_leaving_atom": 110}, {"atoms": "Si1–H10", "group": "H", "length_ang": 1.482, "bond_order": 0.96, "charge": -0.13, "angle_from_the_leaving_atom": 111}, {"atoms": "Si1–H11", "group": "H", "length_ang": 1.487, "bond_order": 0.96, "charge": -0.13, "angle_from_the_leaving_atom": 110}]}, {"point": "saddle 1", "what": "Between the two ends of its descents, Si1–F3 forms, H15 moves from O8 to F4 and H25 moves from F3 to O8.", "unstable_mode_per_cm": "164i", "that_mode_mostly_changes": ["Si1–F3", "F3–H25"], "free_energy_at_25_C_kJ_per_mol": {"ωB97M-V": 73.2, "PBE0-D3(BJ)": 69.5, "r²SCAN-D4": 68.5, "LC-ωPBE-D3(BJ)": 73.5, "ωB97M-V in C-PCM": 78.0}, "energy_without_thermal_terms_by_ωB97M-V_kJ_per_mol": 22.9, "centre": "Si1", "centre's_charge": 0.6, "centre's_neighbours": [{"atoms": "Si1–Ge2", "group": "GeH₃, which leaves", "length_ang": 2.453, "bond_order": 0.88, "charge": 0.1}, {"atoms": "Si1–F3", "group": "F", "length_ang": 2.148, "bond_order": 0.18, "charge": -0.69, "hydrogen_bonds_accepted": 1, "angle_from_the_leaving_atom": 179}, {"atoms": "Si1–H9", "group": "H", "length_ang": 1.481, "bond_order": 0.93, "charge": -0.16, "angle_from_the_leaving_atom": 98}, {"atoms": "Si1–H10", "group": "H", "length_ang": 1.481, "bond_order": 0.94, "charge": -0.15, "angle_from_the_leaving_atom": 99}, {"atoms": "Si1–H11", "group": "H", "length_ang": 1.48, "bond_order": 0.93, "charge": -0.17, "angle_from_the_leaving_atom": 98}], "other_changing_bonds": [{"atoms": "F3–H25", "length_ang": 1.392, "bond_order": 0.22}, {"atoms": "F4–H15", "length_ang": 1.25, "bond_order": 0.32}, {"atoms": "O8–H15", "length_ang": 1.116, "bond_order": 0.52}, {"atoms": "O8–H25", "length_ang": 1.048, "bond_order": 0.61}]}, {"point": "intermediate 1", "what": "an adduct", "molecules": "GeSiH₆F⁻ + HF + NH₄⁺ + 3 H₂O", "free_energy_at_25_C_kJ_per_mol": {"ωB97M-V": 61.0, "PBE0-D3(BJ)": 58.4, "r²SCAN-D4": 57.4, "LC-ωPBE-D3(BJ)": 67.4, "ωB97M-V in C-PCM": 62.7}, "energy_without_thermal_terms_by_ωB97M-V_kJ_per_mol": 9.1, "centre": "Si1", "centre's_charge": 0.72, "centre's_neighbours": [{"atoms": "Si1–Ge2", "group": "GeH₃, which leaves", "length_ang": 2.539, "bond_order": 0.77, "charge": 0.02}, {"atoms": "Si1–F3", "group": "F", "length_ang": 1.846, "bond_order": 0.32, "charge": -0.67, "hydrogen_bonds_accepted": 1, "angle_from_the_leaving_atom": 178}, {"atoms": "Si1–H9", "group": "H", "length_ang": 1.486, "bond_order": 0.9, "charge": -0.19, "angle_from_the_leaving_atom": 90}, {"atoms": "Si1–H10", "group": "H", "length_ang": 1.486, "bond_order": 0.91, "charge": -0.17, "angle_from_the_leaving_atom": 93}, {"atoms": "Si1–H11", "group": "H", "length_ang": 1.487, "bond_order": 0.9, "charge": -0.19, "angle_from_the_leaving_atom": 90}]}, {"point": "held point 1", "what": "No clearly lower saddle was found for this part, in which Si1–Ge2 breaks. So B3LYP-D4 held that bond at a series of lengths, and relaxed each structure from its neighbour, starting from an arrangement that the learned potential had searched for. This is that scan's highest point.", "scan's_lengths_ang": [2.54, 2.6, 2.76, 2.92, 3.08, 3.24, 3.41, 3.57, 3.73, 3.88, 4.05], "scan's_B3LYP-D4_energies_above_a_minimum_with_the_bond_whole_kJ_per_mol": [0.1, 0.7, 5.2, 10.8, 18.1, 20.9, 23.1, 25.4, 27.6, 29.7, 31.6], "free_energy_at_25_C_kJ_per_mol": {"ωB97M-V": 81.1, "PBE0-D3(BJ)": 88.6, "r²SCAN-D4": 83.3, "LC-ωPBE-D3(BJ)": 102.7, "ωB97M-V in C-PCM": 81.5}, "energy_without_thermal_terms_by_ωB97M-V_kJ_per_mol": 37.1, "centre": "Si1", "centre's_charge": 1.07, "centre's_neighbours": [{"atoms": "Si1–Ge2", "group": "GeH₃, which leaves", "length_ang": 4.046, "bond_order": 0.05, "charge": -0.41}, {"atoms": "Si1–F3", "group": "F", "length_ang": 1.643, "bond_order": 0.59, "charge": -0.59, "hydrogen_bonds_accepted": 1, "angle_from_the_leaving_atom": 173}, {"atoms": "Si1–H9", "group": "H", "length_ang": 1.473, "bond_order": 0.92, "charge": -0.17, "angle_from_the_leaving_atom": 72}, {"atoms": "Si1–H10", "group": "H", "length_ang": 1.477, "bond_order": 0.93, "charge": -0.16, "angle_from_the_leaving_atom": 80}, {"atoms": "Si1–H11", "group": "H", "length_ang": 1.474, "bond_order": 0.93, "charge": -0.17, "angle_from_the_leaving_atom": 70}]}, {"point": "intermediate 2", "what": "an intermediate with the bond broken and a new group on the centre", "molecules": "SiH₃F + GeH₃⁻ + HF + NH₄⁺ + 3 H₂O", "free_energy_at_25_C_kJ_per_mol": {"ωB97M-V": 72.8, "PBE0-D3(BJ)": 82.5, "r²SCAN-D4": 78.6, "LC-ωPBE-D3(BJ)": 96.0, "ωB97M-V in C-PCM": 73.7}, "energy_without_thermal_terms_by_ωB97M-V_kJ_per_mol": 25.4, "centre": "Si1", "centre's_charge": 1.06, "centre's_neighbours": [{"atoms": "Si1–Ge2", "group": "GeH₃, which leaves", "length_ang": 4.161, "bond_order": 0, "charge": -0.39}, {"atoms": "Si1–F3", "group": "F", "length_ang": 1.658, "bond_order": 0.56, "charge": -0.62, "hydrogen_bonds_accepted": 0, "angle_from_the_leaving_atom": 97}, {"atoms": "Si1–H9", "group": "H", "length_ang": 1.472, "bond_order": 0.92, "charge": -0.18, "angle_from_the_leaving_atom": 61}, {"atoms": "Si1–H10", "group": "H", "length_ang": 1.472, "bond_order": 0.92, "charge": -0.18, "angle_from_the_leaving_atom": 58}, {"atoms": "Si1–H11", "group": "H", "length_ang": 1.475, "bond_order": 0.92, "charge": -0.17, "angle_from_the_leaving_atom": 161}]}, {"point": "saddle 2", "what": "Between the two ends of its descents, H20 moves from O6 to Ge2.", "unstable_mode_per_cm": "1053i", "that_mode_mostly_changes": ["O6–H20", "Ge2–H20"], "free_energy_at_25_C_kJ_per_mol": {"ωB97M-V": 77.3, "PBE0-D3(BJ)": 79.5, "r²SCAN-D4": 69.5, "LC-ωPBE-D3(BJ)": 90.8, "ωB97M-V in C-PCM": 83.7}, "energy_without_thermal_terms_by_ωB97M-V_kJ_per_mol": 37.0, "centre": "Si1", "centre's_charge": 1.06, "centre's_neighbours": [{"atoms": "Si1–Ge2", "group": "GeH₃, which leaves", "length_ang": 3.691, "bond_order": 0.04, "charge": -0.12}, {"atoms": "Si1–F3", "group": "F", "length_ang": 1.642, "bond_order": 0.59, "charge": -0.61, "hydrogen_bonds_accepted": 0, "angle_from_the_leaving_atom": 163}, {"atoms": "Si1–H9", "group": "H", "length_ang": 1.473, "bond_order": 0.92, "charge": -0.17, "angle_from_the_leaving_atom": 61}, {"atoms": "Si1–H10", "group": "H", "length_ang": 1.475, "bond_order": 0.92, "charge": -0.17, "angle_from_the_leaving_atom": 74}, {"atoms": "Si1–H11", "group": "H", "length_ang": 1.476, "bond_order": 0.92, "charge": -0.17, "angle_from_the_leaving_atom": 90}], "other_changing_bonds": [{"atoms": "Ge2–H20", "length_ang": 1.891, "bond_order": 0.51}, {"atoms": "O6–H20", "length_ang": 1.212, "bond_order": 0.42}]}, {"point": "the products' complex", "molecules": "SiH₃F₂⁻ + GeH₄ + NH₄⁺ + 3 H₂O", "free_energy_at_25_C_kJ_per_mol": {"ωB97M-V": -62.3, "PBE0-D3(BJ)": -39.2, "r²SCAN-D4": -48.8, "LC-ωPBE-D3(BJ)": -52.2, "ωB97M-V in C-PCM": -53.3}, "energy_without_thermal_terms_by_ωB97M-V_kJ_per_mol": -109.6, "centre": "Si1", "centre's_charge": 1.1, "centre's_neighbours": [{"atoms": "Si1–Ge2", "group": "GeH₄, which leaves", "length_ang": 4.366, "bond_order": 0, "charge": 0.39}, {"atoms": "Si1–F3", "group": "F", "length_ang": 1.8, "bond_order": 0.4, "charge": -0.66, "hydrogen_bonds_accepted": 1}, {"atoms": "Si1–F4", "group": "F", "length_ang": 1.797, "bond_order": 0.4, "charge": -0.66, "hydrogen_bonds_accepted": 1}, {"atoms": "Si1–H9", "group": "H", "length_ang": 1.482, "bond_order": 0.89, "charge": -0.22}, {"atoms": "Si1–H10", "group": "H", "length_ang": 1.485, "bond_order": 0.9, "charge": -0.21}, {"atoms": "Si1–H11", "group": "H", "length_ang": 1.484, "bond_order": 0.9, "charge": -0.21}]}], "barrier": {"at_25_C_kJ_per_mol": {"ωB97M-V": 81.1, "PBE0-D3(BJ)": 88.6, "r²SCAN-D4": 83.3, "LC-ωPBE-D3(BJ)": 102.7, "ωB97M-V in C-PCM": 83.7}, "range_over_the_methods_kJ_per_mol": 21.6, "that_range_as_percent_of_ωB97M-V's_barrier": 27, "by_ωB97M-V_it_runs": "from the separate reactants to held point 1", "its_parts_by_ωB97M-V_kJ_per_mol": {"energy_in_a_vacuum": 91.3, "the_continuum": -54.1, "zero_point_energy": 2.2, "thermal_enthalpy": 2.5, "minus_T_times_entropy": 39.3}, "the_same_rise_by_the_structures'_B3LYP-D4_kJ_per_mol": 97.7}, "rates": [{"celsius": 25, "barrier_by_ωB97M-V_kJ_per_mol": 81.1, "log10_of_the_rate_per_second_with_1_mol_per_L_of_etchant_with_its_parts_together": {"ωB97M-V": -1.4, "PBE0-D3(BJ)": -2.7, "r²SCAN-D4": -1.8, "LC-ωPBE-D3(BJ)": -5.2, "ωB97M-V in C-PCM": -1.9}}, {"celsius": 80, "barrier_by_ωB97M-V_kJ_per_mol": 89.3, "log10_of_the_rate_per_second_with_1_mol_per_L_of_etchant_with_its_parts_together": {"ωB97M-V": -0.3, "PBE0-D3(BJ)": -1.5, "r²SCAN-D4": -0.7, "LC-ωPBE-D3(BJ)": -3.5, "ωB97M-V in C-PCM": -0.8}}], "another_path": {"mechanism": "associative: the centre takes a new group, and the bond breaks afterwards", "points": ["the reactants' complex", "saddle 1", "intermediate 1", {"point": "saddle 3", "what": "Between the two ends of its descents, Si1–Ge2 breaks, H15 moves from F4 to O7 and H22 moves from O7 to Ge2.", "unstable_mode_per_cm": "921i", "that_mode_mostly_changes": ["O7–H22", "Ge2–H22"], "free_energy_at_25_C_kJ_per_mol": {"ωB97M-V": 86.3, "PBE0-D3(BJ)": 92.0, "r²SCAN-D4": 80.6, "LC-ωPBE-D3(BJ)": 100.8, "ωB97M-V in C-PCM": 93.4}, "energy_without_thermal_terms_by_ωB97M-V_kJ_per_mol": 52.2, "centre": "Si1", "centre's_charge": 1.06, "centre's_neighbours": [{"atoms": "Si1–Ge2", "group": "GeH₃, which leaves", "length_ang": 3.585, "bond_order": 0.06, "charge": -0.19}, {"atoms": "Si1–F3", "group": "F", "length_ang": 1.646, "bond_order": 0.59, "charge": -0.59, "hydrogen_bonds_accepted": 1, "angle_from_the_leaving_atom": 168}, {"atoms": "Si1–H9", "group": "H", "length_ang": 1.472, "bond_order": 0.92, "charge": -0.17, "angle_from_the_leaving_atom": 72}, {"atoms": "Si1–H10", "group": "H", "length_ang": 1.473, "bond_order": 0.92, "charge": -0.17, "angle_from_the_leaving_atom": 85}, {"atoms": "Si1–H11", "group": "H", "length_ang": 1.475, "bond_order": 0.92, "charge": -0.16, "angle_from_the_leaving_atom": 66}], "other_changing_bonds": [{"atoms": "Ge2–H22", "length_ang": 1.934, "bond_order": 0.46}, {"atoms": "F4–H15", "length_ang": 1.353, "bond_order": 0.24}, {"atoms": "O7–H15", "length_ang": 1.064, "bond_order": 0.59}, {"atoms": "O7–H22", "length_ang": 1.179, "bond_order": 0.45}]}, "the products' complex"], "barrier_at_25_C_kJ_per_mol": {"ωB97M-V": 86.3, "PBE0-D3(BJ)": 92.0, "r²SCAN-D4": 80.6, "LC-ωPBE-D3(BJ)": 100.8, "ωB97M-V in C-PCM": 93.4}}, "net_reaction": {"about": "That bond's reaction with the neutral reagent, between separate molecules in the continuum with no explicit water, each at 1 mol/L but for water, which is pure. Against eight measured equilibria, ωB97M-V's net reactions are 28 kJ/mol (109%) too favourable for the four in which HF replaces a borate's OH, and 6 (47%) off on average for the rest. Against the NBS tables (Wagman et al., J. Phys. Chem. Ref. Data 11, Suppl. 2, 1982), ωB97M-V in SMD hydrates a lone HF 14 kJ/mol (43%) too weakly, and a water 4 kJ/mol (16%) too strongly, which by itself makes the side with HF too high.", "smiles": "F + [SiH3][GeH3] >> F[SiH3] + [GeH4]", "free_energy_at_25_C_kJ_per_mol": {"ωB97M-V": -100.3, "PBE0-D3(BJ)": -81.8, "r²SCAN-D4": -96.2, "LC-ωPBE-D3(BJ)": -90.6, "CCSD(T)": -96.5, "ωB97M-V in C-PCM": -101.6}, "energy_without_thermal_terms_by_ωB97M-V_kJ_per_mol": -94.6}, "other_saddles_or_held_points": {"about": "These are the structures' own B3LYP-D4 energies, with no thermal terms, above the reactants' complex. None is on the paths above.", "list": [{"between": ["the products' complex", "an intermediate with the bond broken and a new group on the centre"], "is_a_saddle": true, "energy_kJ_per_mol": 58.2, "changing_bonds_ang": ["Ge–H 1.93", "O–H 1.18"]}, {"between": ["the reactants' complex", "intermediate 2"], "is_a_saddle": true, "energy_kJ_per_mol": 90.9, "changing_bonds_ang": ["Si–Ge 2.91", "F–H 1.05", "O–H 1.33"]}]}, "starts_in_the_search": 9720, "doubts": ["Some of these results are doubtful; see the notes after them."], "series": ["Si–GeH₃, with H or GeH₃ on the centre, in which what changes is the number of GeH₃ groups on the centre", "Si–GeH₃, with H or OH on the centre, in which what changes is the number of OH groups on the centre", "Si–GeH₃, with H or F on the centre, in which what changes is the number of F groups on the centre", "MH₃–M′H₃, in which what changes is the elements M and M′", "SiH₃–GeH₃ with each etchant"], "structures_ang": {"the separate cluster": ["Si -0.064 -1.006 -0.659", "Ge 0.063 0.990 0.649", "H -1.444 -1.201 -1.174", "H 0.865 -0.924 -1.816", "H 0.305 -2.189 0.162", "H -0.323 2.220 -0.197", "H 1.495 1.201 1.182", "H -0.896 0.911 1.854"], "the reactants' complex": ["Si -1.618 -0.735 1.488", "Ge -1.339 -2.610 0.034", "F -1.282 2.712 -1.224", "F 0.888 2.672 -0.439", "N 1.321 0.118 -1.381", "O 1.507 1.697 1.971", "O -1.348 0.241 -2.430", "O 2.154 -0.849 1.163", "H -0.848 -0.935 2.743", "H -1.153 0.512 0.836", "H -3.055 -0.582 1.838", "H 0.114 -2.731 -0.463", "H -1.711 -3.918 0.764", "H -2.259 -2.477 -1.199", "H 1.272 2.116 1.107", "H 2.025 -0.059 -2.103", "H -0.290 2.715 -0.846", "H 1.325 1.125 -1.110", "H 0.372 -0.094 -1.751", "H 1.935 0.029 1.565", "H 2.253 2.214 2.308", "H -1.467 1.114 -1.997", "H -2.042 -0.325 -2.059", "H 1.538 -0.442 -0.530", "H 1.706 -1.507 1.715"], "saddle 1": ["Si -0.103 -2.029 0.336", "Ge -1.654 -2.387 -1.531", "F 1.251 -1.664 1.962", "F 2.775 1.635 0.524", "N 1.407 1.343 -1.741", "O -1.117 1.518 1.814", "O -1.297 1.521 -0.983", "O 1.441 0.749 2.266", "H -1.058 -1.371 1.257", "H 0.265 -3.437 0.613", "H 0.879 -1.188 -0.385", "H -1.023 -2.986 -2.825", "H -2.338 -1.075 -2.037", "H -2.862 -3.326 -1.233", "H 2.073 1.167 1.446", "H 1.987 1.468 -0.864", "H 1.643 2.069 -2.424", "H 0.389 1.403 -1.496", "H 1.602 0.424 -2.151", "H -1.424 2.338 2.234", "H -1.688 0.819 2.173", "H -1.288 1.504 0.000", "H -1.757 0.708 -1.248", "H 0.515 1.089 2.140", "H 1.383 -0.292 2.152"], "intermediate 1": ["Si -1.295 0.050 -1.712", "Ge -0.252 2.316 -2.179", "F -2.029 -1.595 -1.307", "F 0.932 -3.080 0.969", "N 2.361 -0.811 0.335", "O 0.856 1.386 1.323", "O -1.317 -2.378 1.089", "O -1.243 -0.059 2.414", "H 0.046 -0.512 -1.405", "H -1.841 -0.062 -3.089", "H -2.127 0.650 -0.635", "H 0.917 2.415 -3.224", "H 0.438 2.978 -0.920", "H -1.181 3.497 -2.637", "H 0.655 1.985 0.578", "H 2.432 -0.728 -0.685", "H -1.622 -2.140 0.172", "H 1.850 -1.690 0.574", "H 3.304 -0.837 0.736", "H -2.065 0.439 2.285", "H 1.314 1.939 1.976", "H -1.321 -1.515 1.598", "H -0.114 -2.765 1.020", "H 1.840 0.015 0.709", "H -0.538 0.504 2.016"], "held point 1": ["Si -1.682 -0.397 -1.420", "Ge 0.260 3.124 -1.866", "F -2.434 -1.811 -1.054", "F 0.994 -3.230 1.020", "N 2.361 -0.924 0.193", "O 0.794 1.287 0.928", "O -1.251 -2.612 1.584", "O -1.157 -0.063 2.318", "H -0.251 -0.625 -1.159", "H -1.953 -0.129 -2.847", "H -2.276 0.624 -0.539", "H -1.065 3.744 -2.511", "H 0.985 2.862 -3.267", "H 0.961 4.540 -1.616", "H 1.259 1.928 1.490", "H 1.802 -0.082 0.478", "H -1.816 -2.656 0.794", "H 2.465 -0.932 -0.828", "H 3.292 -0.885 0.622", "H -2.002 0.393 2.180", "H 0.563 1.795 0.095", "H -1.244 -1.646 1.858", "H 0.015 -2.970 1.253", "H 1.874 -1.792 0.495", "H -0.494 0.458 1.801"], "intermediate 2": ["Si 2.332 1.427 -0.499", "Ge 0.358 -0.298 2.732", "F 3.529 2.164 0.380", "F -2.654 -2.091 -0.057", "N 0.138 -2.154 -0.478", "O 0.475 0.299 -1.817", "O -2.426 0.080 0.905", "O -1.770 1.741 -1.196", "H 2.545 -0.001 -0.211", "H 1.104 2.016 0.059", "H 2.653 1.837 -1.879", "H 0.488 -0.796 4.247", "H 1.190 -1.539 2.133", "H 1.631 0.668 2.793", "H -2.574 -1.129 0.368", "H 0.289 -1.285 -1.042", "H 0.548 -2.016 0.461", "H -0.882 -2.315 -0.377", "H 0.580 -2.957 -0.936", "H 0.643 0.282 -2.772", "H -0.348 0.831 -1.697", "H -1.612 0.045 1.496", "H -2.201 0.716 0.181", "H -2.480 1.823 -1.854", "H -1.555 2.654 -0.942"], "saddle 2": ["Si 2.206 0.837 -0.951", "Ge 1.253 -1.652 1.602", "F 2.150 1.982 -2.127", "F -2.338 -0.221 -0.352", "N -1.008 -2.173 -1.444", "O -1.298 0.082 1.915", "O -0.557 2.617 1.481", "O -1.371 2.114 -1.078", "H 1.063 -0.056 -1.211", "H 2.096 1.574 0.321", "H 3.511 0.170 -1.124", "H 2.446 -0.920 0.853", "H 2.080 -2.333 2.758", "H 1.112 -2.889 0.624", "H -1.762 -0.072 1.017", "H -1.570 -1.370 -1.010", "H -1.629 -2.950 -1.694", "H -0.305 -2.505 -0.769", "H -0.525 -1.847 -2.288", "H -0.298 -0.600 1.856", "H -0.978 1.032 1.865", "H -0.801 2.554 0.522", "H 0.408 2.717 1.491", "H -1.786 1.235 -0.873", "H -2.098 2.676 -1.385"], "the products' complex": ["Si -0.396 -1.651 1.677", "Ge -2.593 0.449 -1.457", "F 0.495 -2.939 0.789", "F -1.287 -0.365 2.561", "N 1.501 0.407 -1.618", "O 1.587 1.970 0.705", "O -0.926 2.161 1.776", "O 2.321 -2.211 -1.013", "H -0.198 -0.729 0.533", "H 0.613 -1.703 2.766", "H -1.595 -2.524 1.734", "H -3.179 -0.147 -0.167", "H -1.831 1.746 -1.129", "H -1.621 -0.558 -2.098", "H 1.684 -2.519 -0.325", "H 0.538 0.348 -1.966", "H -1.103 1.239 2.077", "H 1.841 -0.559 -1.387", "H 2.093 0.816 -2.348", "H -3.730 0.764 -2.446", "H 1.525 1.015 -0.762", "H 1.916 2.870 0.567", "H -1.527 2.292 1.026", "H 3.191 -2.253 -0.587", "H 0.681 2.080 1.094"], "saddle 3": ["Si 1.361 1.198 0.448", "Ge -0.439 0.952 3.540", "F 2.449 1.208 -0.786", "F -1.924 -0.714 -0.613", "N 0.079 -2.401 -1.046", "O -0.957 0.568 -2.794", "O -2.364 0.929 1.103", "O 1.612 -0.712 -2.780", "H 1.003 -0.216 0.648", "H 0.228 2.026 -0.002", "H 2.062 1.778 1.610", "H -1.284 0.551 4.811", "H 0.795 -0.007 3.748", "H 0.190 2.297 4.073", "H -2.146 0.204 0.356", "H -0.740 -1.774 -0.811", "H -0.252 -3.257 -1.502", "H 0.720 -1.887 -1.687", "H 0.584 -2.654 -0.190", "H -0.072 0.161 -2.878", "H -1.349 0.129 -2.005", "H -1.551 0.933 1.958", "H -2.315 1.804 0.680", "H 2.214 -0.106 -2.314", "H 2.097 -1.012 -3.565"]}, "notes_on_the_results": {"doubts": ["The highest point of the climb is held point 1, and no saddle, so the barrier is only a rough one."]}, "run_times": ["search by a learned potential (OrbMol-v2) plus a model of solvation (25 atoms): 677 s on 32 vCPUs (AMD EPYC).", "convergence of saddles, with the descents to their ends, by B3LYP-D4 in C-PCM water, in PySCF, 5 runs (25 atoms): 359 to 1,139 s each on 8 vCPUs (AMD EPYC, Intel Xeon).", "relaxation of the lowest candidates by B3LYP-D4 in C-PCM water, in PySCF, 5 runs (25 atoms): 40 to 546 s each on 8 vCPUs (AMD EPYC, Intel Xeon).", "vibrations by B3LYP-D4 in C-PCM water, in PySCF, 11 runs (17 to 25 atoms): 160 to 1,173 s each on 16 vCPUs (AMD EPYC, Intel Xeon).", "def2-TZVPD single points in PySCF, in four functionals in SMD water, and in ωB97M-V also in C-PCM and a vacuum, 17 runs (2 to 25 atoms): 11 to 829 s each on 4 vCPUs (AMD EPYC, Intel Xeon).", "search by a learned potential (OrbMol-v2) plus a model of solvation, 3 runs (17 to 25 atoms): 312 to 778 s each on 16 vCPUs (AMD EPYC, Intel Xeon).", "relaxed scan of a bond by B3LYP-D4 in C-PCM water, in PySCF (25 atoms): 872 s on 8 vCPUs (AMD EPYC).", "search by a learned potential (OrbMol-v2) plus a model of solvation, 4 runs (2 to 8 atoms): 11 to 20 s each on 4 vCPUs (AMD EPYC).", "relaxation of the lowest candidates by B3LYP-D4 in C-PCM water, in PySCF, 7 runs (2 to 17 atoms): 12 to 290 s each on 4 vCPUs (AMD EPYC).", "vibrations by B3LYP-D4 in C-PCM water, in PySCF, 4 runs (2 to 8 atoms): 7 to 54 s each on 4 vCPUs (AMD EPYC)."]}